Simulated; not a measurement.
{"title": "Diffusion of Ni through Ta₂AlC, by Al vacancies", "series": ["Guests in Ta₂AlC, on the Al site", "Ni in conducting carbides, on a metal's site"], "method": "Plane-wave PAW DFT in our DFT code, in a neutral periodic cell of the ideal crystal, of fixed size, at 0 K, with no zero-point energy or spin–orbit coupling. The learned potential PET-OMat-S 1.0 proposed starting structures, and gives none of the values. r²SCAN relaxed them with quicker settings: a 2×2×2 k-mesh, a smearing of 0.2 eV, coarser grids, larger cores for a host's late metals, and plane waves that fade out around 390 eV. r²SCAN's energies are single points at those structures, on a 6×6×5 mesh (interpolated from a coarser one) with that cutoff at 510 eV and a search for lower electronic and magnetic states, and are extrapolated from a smearing of 0.1 eV to none. PBEsol, RPBE and optB86b-vdW gave single points on the coarse mesh, with spin only where r²SCAN has moments and with those structures stretched to each one's own lattice, and take r²SCAN's correction for the mesh. HSE06 did likewise at r²SCAN's lattice, for r²SCAN's lowest form and highest saddle alone, though a hybrid on so coarse a mesh is unreliable in a conductor. Tantalum has 13 valence electrons.", "search": "The potential found 13 forms and tried 67 paths between them. r²SCAN then made 20 relaxations, screened the saddles that could matter by single points, and made 16 climbing-image elastic bands, from bent starts. No saddle's vibrations were calculated. The search allows one vacancy, within 6.1 Å of the guest, and at most one host atom on a wrong site, so it leaves out clusters of vacancies. This is diffusion through the perfect lattice, while in a real film grain boundaries are often much faster.", "definitions": "The migration barrier is the highest saddle of the lowest path found on which the guest can travel without end, over the defect's lowest form. The pair has to travel as a whole, so the vacancy must also get round the guest, or leave it and come back. A binding energy is positive where the two attract. The activation energies are the highest saddle over the lone guest on its site, with and without the cost of making the vacancy, and hold at low temperature while few guests are paired. But where a vacancy costs less than the binding energy, most guests on these sites are paired in equilibrium, so the one with equilibrium vacancies counts from the pair, and equals the migration barrier. Clusters aren't allowed for. A guest that prefers another sort of site has to pay that difference too. A removed host atom joins its own pure element (body-centred cubic Ta; face-centred cubic Al; diamond), so energies for different sites aren't for one equilibrium. A relaxation volume is by how much the defect would swell the crystal at a fixed shape (which the bulk modulus also assumes), and directions are on the conventional cell's three axes.", "known_errors": "Against measurements, the main method's activation energies with equilibrium vacancies, taken at a pure element's chemical potential or midway between the two and not at these records' narrower limits, were 51% off on average (2.25 eV, and at worst 101% too high, for Mo in MoSi₂) for 10 cases in TiC, ZrC, NbC, NiAl, MoSi₂, TiSi₂, CoSi₂ and TiN, and 9 were too high. That misses our mark for the values. The other functionals erred alike. The cell's size and the search's limits explain a part. The rest, which wasn't tested, is probably that real samples are off stoichiometry, and diffuse by clusters of defects or along boundaries. So diffusion in a real film may be many decades faster. The barrier wasn't checked apart from the other terms. In tests, a final mesh 1.6 times as dense moved 9 barriers by 0.01 eV on average (0.4% of their size, and 0.03 eV at most), and 21 vacancies' formation energies by 0.03 eV on average (1.4% of their size, and 0.13 eV at most). Cells of twice the size moved 14 barriers by 0.09 eV on average (3.0% of their size, and 0.39 eV at most), and 12 vacancies' formation energies by 0.07 eV on average (2.3% of their size, and 0.29 eV at most). VASP in our DFT code's place moved 7 barriers by 0.01 eV on average (0.3% of their size, and 0.02 eV at most), and 4 vacancies' formation energies by 0.01 eV on average (0.3% of their size, and 0.02 eV at most). The search can miss a lower path or form. Of 53 routes that a test searched again, twice as hard and with other potentials, 4 ended with a saddle or a resting form over 0.1 eV lower, and 2 with one that much higher, by up to 23% of the barrier. Binding energies are less sure in proportion. The denser mesh moved 7 of them by 0.03 eV on average (9% of their size, and 0.06 eV at most), and the larger cells moved 10 by 0.04 eV (10%, and 0.14 eV at most).", "doubts": ["Some of these results are doubtful; see the notes after them."], "host": {"name": "Ta₂AlC", "structure": "layered MAX phase", "space_group": "P6_3/mmc (194)", "r²SCAN lattice constants, Å": [3.076, 3.076, 13.93], "r²SCAN bulk modulus, GPa": 205, "supercell": "128 sites, at least 12.3 Å from their images", "formation energy, eV per atom": {"r²SCAN": -0.62, "PBEsol": -0.58, "RPBE": -0.56, "optB86b-vdW": -0.57}}, "values": {"migration barrier, eV": {"r²SCAN": 0.64, "PBEsol": 0.69, "RPBE": 0.65, "optB86b-vdW": 0.65, "HSE06": 0.67}, "vacancy's formation energy, eV": {"against pure Al": {"r²SCAN": 2.94, "PBEsol": 3.01, "RPBE": 2.71, "optB86b-vdW": 2.92}}, "activation energy with equilibrium vacancies, eV": {"against pure Al": {"r²SCAN": 3.76, "PBEsol": 3.82, "RPBE": 3.48, "optB86b-vdW": 3.7}}, "binding energy of the lowest pair, eV": {"r²SCAN": -0.18, "PBEsol": -0.12, "RPBE": -0.12, "optB86b-vdW": -0.14}, "activation energy at a fixed concentration of vacancies, eV": {"r²SCAN": 0.82, "PBEsol": 0.81, "RPBE": 0.77, "optB86b-vdW": 0.79}, "r²SCAN binding energy of a pair 5.33 Å apart, eV": -0.18, "the path's highest hop that moves the guest": {"in which": "the guest moves 3.48 Å", "its top over the lowest pair, eV": {"r²SCAN": 0.63, "PBEsol": 0.64, "RPBE": 0.62, "optB86b-vdW": 0.6}}, "directions": "That barrier is for travel within the (0 0 1) plane or any equivalent. No way in all three dimensions was established. A vacancy that goes further than 6.1 Å from the guest wasn't tried, and might open more directions at that barrier.", "agreement": "r²SCAN, PBEsol, RPBE and optB86b-vdW put the migration barrier from 0.64 to 0.69 eV, a spread of 8% of r²SCAN's value."}, "rates": {"about": "Each is log₁₀ of a rate in s⁻¹, as ν exp(−E/kT) with that functional's energy. ν is 3.6 THz, the frequency in a sine-shaped well of the limiting hop's r²SCAN height, length and mass. That leaves out the entropy and the number of equivalent hops, which can add two or more decades, and an error of 0.1 eV is 0.75 decades at 400 °C.", "one pair's passages over the highest saddle": {"100 °C": {"r²SCAN": 3.9, "PBEsol": 3.3, "RPBE": 3.8, "optB86b-vdW": 3.8}, "400 °C": {"r²SCAN": 7.8, "PBEsol": 7.4, "RPBE": 7.7, "optB86b-vdW": 7.7}, "800 °C": {"r²SCAN": 9.5, "PBEsol": 9.3, "RPBE": 9.5, "optB86b-vdW": 9.5}}}, "the lowest form, in r²SCAN": {"form": "The guest is on a site of Al, 0.03 Å from its centre. Empty site: Al (5.4 Å from the guest).", "guest's nearest atoms' distances, Å": {"Ta": [2.84, 2.84, 2.84, 2.84, 2.85, 2.86], "Al": [2.92, 2.94, 2.96, 2.99, 2.99, 3.01]}, "guest's moment, μB": 0.0, "relaxation volume, Å³": -2.0, "atoms around the guest (x y z from it, Å)": "Ta -0.02 -1.74 2.24; Ta 1.51 0.89 2.23; Ta -0.02 -1.74 -2.24; Ta 1.51 0.89 -2.23; Ta -1.54 0.89 2.23; Ta -1.54 0.89 -2.23; Al 1.46 -2.53 0.00; Al -1.50 -2.53 0.00; Al 2.96 0.03 0.00; Al 1.42 2.63 0.00; Al -2.99 0.04 0.00; Al -1.45 2.63 0.00"}, "the highest saddle, in r²SCAN": {"on a hop in which": "an atom of Al moves 2.9 Å", "that atom's nearest atoms' distances, Å": {"Al": [2.54, 2.88], "Ta": [2.65, 2.65, 2.98, 2.98, 3.01, 3.01]}, "guest's nearest atoms' distances, Å": {"Al": [2.66, 2.67, 2.86, 3.0, 3.37], "Ta": [2.75, 2.75, 2.75, 2.75, 3.06, 3.06]}, "guest's moment, μB": 0.0, "relaxation volume, Å³": -0.3, "atoms around the guest (x y z from it, Å)": "Al -1.53 2.18 0.00; Al 1.50 2.21 0.00; Ta -1.52 0.48 -2.24; Ta -1.52 0.48 2.24; Ta 1.53 0.49 -2.24; Ta 1.53 0.49 2.24; Al -2.80 -0.55 0.00; Al 2.98 -0.36 0.00; Ta -0.01 -2.18 -2.15; Ta -0.01 -2.18 2.15; Al 1.73 -2.89 0.00"}, "path": {"about": "Energies here are r²SCAN's with the quicker settings, over form A, which is the lowest with the final ones. These hops can be repeated without end, and each round advances the guest by 3.08 Å along [1 0 0] on average.", "forms": {"A": {"energy, eV": 0.0, "form": "The guest is on a site of Al, 0.03 Å from its centre. Empty site: Al (5.4 Å from the guest)."}, "B": {"energy, eV": -0.01, "form": "The guest is on a site of Al, 0.34 Å from its centre. Empty site: Al (5.7 Å from the guest)."}, "C": {"energy, eV": 0.07, "form": "The guest is on a site of Al, 0.27 Å from its centre. Empty site: Al (3.3 Å from the guest)."}, "D": {"energy, eV": 0.08, "form": "The guest is on a site of Al, 0.45 Å from its centre. Empty site: Al (3.2 Å from the guest)."}, "E": {"energy, eV": 0.03, "form": "The guest is on a site of Al, 0.45 Å from its centre. Empty or shared sites: Al (3.3 Å from the guest), Al (3.5 Å from the guest). An atom of Al lies off the sites, 2.45 Å from the guest."}}, "hops": [{"from": "B", "to": "C", "in which": "an atom of Al moves 2.9 Å", "top, eV": 0.61}, {"from": "C", "to": "D", "in which": "the guest moves 3.48 Å", "top, eV": 0.59}, {"from": "D", "to": "E", "in which": "an atom of Al moves 1.6 Å", "top, eV": 0.11}, {"from": "E", "to": "D", "in which": "an atom of Al moves 1.34 Å", "top, eV": 0.11}, {"from": "D", "to": "C", "in which": "the guest moves 3.48 Å", "top, eV": 0.59}, {"from": "C", "to": "B", "in which": "an atom of Al moves 2.9 Å", "top, eV": 0.61}]}, "notes_on_the_results": {"doubts": ["The search stopped with hops still untried that might give a lower path."]}, "run_times": ["r²SCAN relaxation of the perfect supercell, in our DFT code (128 atoms): 80 s on 16 vCPUs (AMD EPYC).", "r²SCAN single points at the full cutoff, on the fine mesh with a search for lower electronic states, and on the coarse mesh, in our DFT code, 3 runs (127 to 128 atoms): 477 to 598 s each on 32 vCPUs (AMD EPYC, Intel Xeon).", "single points in PBEsol, RPBE, optB86b-vdW, in our DFT code, 3 runs (127 to 128 atoms): 122 to 689 s each on 8 vCPUs (AMD EPYC, Intel Xeon).", "relaxations of a reference crystal or molecule in each functional, in our DFT code, 10 runs (1 to 8 atoms): 5 to 56 s each on 8 vCPUs (AMD EPYC, Intel Xeon).", "a search for forms and paths with the learned potential PET-OMat-S 1.0, which only proposes structures (127 atoms): 773 s on 8 vCPUs (Intel Xeon).", "a stretch of the search for the lowest path, which is many r²SCAN relaxations and elastic bands, in our DFT code, 6 runs (127 atoms): 3,003 to 10,514 s each on 16 vCPUs (AMD EPYC, Intel Xeon).", "a stretch of the search for the lowest path, which is many r²SCAN relaxations and elastic bands, in our DFT code (127 atoms): 347 s on one H100.", "r²SCAN single points at the full cutoff, on the fine mesh with a search for lower electronic states, and on the coarse mesh, in our DFT code, 4 runs (127 atoms): 38 to 58 s each on one H100.", "single points in PBEsol, RPBE, optB86b-vdW, in our DFT code (127 atoms): 28 s on one H100.", "single points in HSE06, in our DFT code (127 atoms): 75 s on one H100.", "a search for single sites' forms with the learned potential PET-OMat-S 1.0, which only proposes structures, 2 runs (127 to 128 atoms): 72 to 206 s each on 4 vCPUs (AMD EPYC).", "r²SCAN relaxations of one site, in our DFT code, 2 runs (127 to 128 atoms): 216 to 257 s each on 8 vCPUs (AMD EPYC)."]}